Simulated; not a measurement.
{"formula": "InAs", "space_group": "F-43m", "property": "point defect", "of": {"defect": "Ba on In's site"}, "method": {"name": "HSE06 supercell at one k-point, with the atoms relaxed from where r²SCAN+rVV10 left them after a search in PBEsol, and corrected for its size, with r²SCAN+rVV10's changes of energy in a larger supercell of 128 atoms", "program": "VASP 6.6.1, with our DFT code for the band gap and the permittivities, our DFT code for the step to the valence-band top, and pydefect 0.10.1 for the correction", "known_error": "Only two deep acceptors' levels were checked, which were 0.06 and 0.13 eV deeper than measured; those tests had no larger supercell and no relaxation in the hybrid. This method failed a later check on impurities in Ge, which was that check's only host with a gap under 1 eV. It missed 9 of 19 measured levels, and we allowed at most a fifth. With each missed one put at a band edge, it was off by 31% of the gap on average, and a guess of mid-gap by 24%. That leaves out 11 more, which it hadn't settled or hadn't been run for. Any check of this hybrid's levels against measurement, here or in the notes, used r²SCAN's step from the supercell's highest filled level to the valence-band top. None was repeated with the hybrid's own step, which is used here. That step is calculated in our DFT code, and is taken to be the same in VASP."}, "notes": ["Charges from +1 to −1 were calculated, in a supercell of 54 atoms whose images lie 12.9 Å apart. There, at one mean-value k-point, away from Γ, VASP relaxed nine defect structures with PBEsol, and then, with r²SCAN+rVV10, the best at each charge that the defect held. A relaxation stops, often at its first step in the second functional, once it is predicted to gain under 4 meV more in the first or 8 meV in the second, and that gain is counted. One that runs out of steps may have up to 50 meV left. The size correction (after Kumagai and Oba) uses a static permittivity of 14.9, from our DFT code's perturbation theory with r²SCAN. That functional gives this crystal a direct gap of only 0.15 eV, so the permittivity is a rough one, from a coarse k-mesh that avoids the points of high symmetry."], "caution": "The crystal's structure or ground state is in some doubt; see the notes after the results.", "values": {"host_band_gap_eV": 0.43, "stable_charges": [1, 0], "transition_levels": [{"charges": "+1/0", "above_valence_band_eV": 0.27, "below_conduction_band_eV": 0.16}]}, "structure": {"cell": {"a": 6.082}, "sites": [["In", "4a", 0, 0, 0], ["As", "4c", 0.25, 0.25, 0.25]], "relaxed_in": "r²SCAN+rVV10", "starting_structure": "a measured one from the Crystallography Open Database"}, "ground_state": {"method": "r²SCAN+rVV10", "program": "our DFT code", "energy_above_hull_meV_per_atom": 0, "magnetic_order": "none"}, "notes_on_the_results": {"notes": ["VASP then relaxed the perfect cell and three of the defect's structures in HSE06, on the same lattice but without dispersion forces. The perfect cell's atoms hardly moved. The valence-band top is the perfect cell's highest level, moved by HSE06's own step from its k-point to the true top, and the gap of 0.4 eV is HSE06's by our DFT code. The step from the perfect cell's highest filled level to the valence-band top is 0.16 eV, by two HSE06 runs in our DFT code on r²SCAN+rVV10's structures: the perfect supercell at its one k-point, and the crystal's own cell on a k-mesh. Having only one k-point shifts that level, usually downwards through the exact exchange, and counting the step from it cancels that error.", "With r²SCAN+rVV10, VASP also relaxed the states that are stable or nearly so in a larger supercell, of 128 atoms whose images lie 17.2 Å apart, and corrected them likewise. That changed their energies by +0.62 eV at +1, +0.19 eV at 0 and +0.03 eV at −1. HSE06 wasn't run in that cell, and its energies at those charges are given the same changes. A still larger cell might move a level by up to as much again, either way.", "As the Fermi level rises through the gap, the defect's charge goes from +1 to 0. (+1/0) lies 0.27 eV above the valence-band top and 0.16 eV below the conduction-band bottom. No negative state was found to be stable in the gap (though the crossing (0/−1) lies only 0.30 eV inside the conduction band).", "Counting from the valence-band top, the study from r²SCAN+rVV10's energies, in the same gap, has (+1/0) at 0.25 eV.", "At a charge of 0, with one unpaired electron and 58% of the atoms' spin on two As, it has 4 As at 2.98 to 3.15 Å, where In had 4 As at 2.63 Å, and lies 1.2 Å off the site, and one As atom has moved 1.2 Å away from the defect's site. At a charge of +1, it has 6 As at 3.03 to 3.60 Å and 2 In at 3.67 Å, where In had 4 As at 2.63 Å, and lies 1.3 Å off the site, and one As atom has moved 1.3 Å away from the defect's site, and two As have formed a bond of 2.63 Å.", "At a charge of −1 it can rearrange, but the best such structure that was found misses being stable by 0.30 eV where it comes nearest: it has 4 As at 3.09 to 3.12 Å, where In had 4 As at 2.63 Å, and lies 1.1 Å off the site, and 2 As atoms have moved 0.9 to 1.0 Å away from the defect's site.", "The defect's own relaxation in HSE06 gained 0.02 eV at +1, 0.05 eV at 0 and 0.03 eV at −1.", "This Ba has no valence electron left to give once the defect's charge is −1, so at +1 the further holes are on the host's atoms. At a charge of +1 the larger supercell changed the energy by far more than is usual, so the two cells may have relaxed to different structures, and the energies and levels there are less sure. Only the nearest neighbours are listed, so longer bonds may be left out.", "The functionals r²SCAN+rVV10 and HSE06 agree that this defect can turn positive (a donor level), and that it is stable at a charge of +1 and 0. A level counts here however deep it is, and needn't dope the crystal. Further charges may be stable in r²SCAN+rVV10. The one level that can be compared is (+1/0): r²SCAN+rVV10 and HSE06 put it 58% and 63% of the way up their gaps, and differ by 5% of the gap. These results aren't independent: the hybrid starts from r²SCAN+rVV10's structures and spins and tries no other charge, and r²SCAN+rVV10 takes HSE06's band edges. The defect wasn't calculated in DD-RSH-CAM.", "The remaining notes are on the crystal's structure and ground state.", "In r²SCAN+rVV10, a gap as narrow as this crystal's is often half the real one, or less."]}, "run_times": {"this_property": ["Our DFT code, r²SCAN single point, 2 runs (2 atoms): 2 s (6×6×6 k-mesh) and 6 s (9×9×9 k-mesh) on 4 vCPUs (AMD EPYC 9R45).", "Our DFT code, r²SCAN single point with band energies, 4 runs (2 atoms, 7×7×7 k-mesh): from 3 s (bands at 2 k-points) to 5 s (bands at 4 k-points) on 4 vCPUs, summing to 16 s.", "Our DFT code, HSE06 single point with band energies, 2 runs (2 atoms, 7×7×7 k-mesh): 5 s (bands at 1 k-point) and 17 s (bands at 2 k-points) on 16 vCPUs (AMD EPYC).", "Our DFT code, r²SCAN DFPT permittivity and Born charges with their ground state (2 atoms, 5×5×5 k-mesh): 16 s on 4 vCPUs (Intel Xeon Platinum 8488C).", "Our DFT code, r²SCAN DFPT Γ-point phonons with their ground state (2 atoms, 5×5×5 k-mesh): 31 s on 4 vCPUs (Intel Xeon Platinum 8259CL).", "pydefect, finite-size charge corrections, 16 runs: 2 to 3 s each on 4 vCPUs (Intel Xeon), summing to 34 s.", "Our DFT code, HSE06 single point of the perfect supercell for the step to the valence-band top (54 atoms, 1 k-point): 71 s on 16 vCPUs (Intel Xeon).", "Our DFT code, HSE06 single point with band edges for the step to the valence-band top (2 atoms, 392 k-points): 26 s on 16 vCPUs (Intel Xeon).", "Its runs, timed or not, include those on the perfect crystal, and the semilocal search for the defect's structures."]}}